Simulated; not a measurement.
{"formula": "MnHAsO4·H2O", "space_group": "P2_1", "property": "refractive index and optical absorption", "method": {"name": "r²SCAN+U+rVV10 by independent particles, moved to HSE06's gap, without excitons, local fields, phonons or spin–orbit coupling", "program": "dft", "known_error": "We have no test on magnets, and in our tests on 54 other crystals with direct gaps over 1.2 eV, it missed the refractive index measured below the gap by 3% on average."}, "notes": ["In a magnet one shift for all transitions is crude, and those within an ion's own shell, which colour many such crystals, are missing. Local fields would lower the index and the absorption most for light polarised perpendicular to its layers. In our tests on four layered semiconductors, that index less the one within the layers was 0.2 to 0.6 too high, so a large birefringence may be half the real one, and a small one many times too small or of the wrong sign.", "The onsets share the error of HSE06's gap. In our tests on eight chalcogenides of divalent manganese, HSE06 missed the measured gap by 0.3 eV on average, and was about 1 eV too narrow in the one oxide.", "The remaining notes are on the crystal's structure and ground state.", "In our tests on oxides of divalent Mn or Ni, the gap in r²SCAN with a U was mostly too narrow, by up to 1.8 eV.", "r²SCAN+U+rVV10 can choose the wrong magnetic order, or give one to a crystal that really has none."], "values": {"refractive_index_at_long_wavelengths": 1.67, "electronic_permittivity": 2.8, "refractive_index_at_589_nm": 1.69, "refractive_index_at_589_nm_by_polarisation": {"along b": 1.68, "at 18° from c": 1.68, "at 11° from a": 1.72}, "birefringence_at_long_wavelengths": 0.042, "birefringence_at_589_nm": 0.046, "abbe_number": 46, "onset_of_direct_absorption_at_1_per_μm_eV": 4.65, "onset_above_band_gap_eV": 0.89, "onset_of_direct_absorption_at_10_per_μm_eV": 5.6, "direct_absorption_at_589_nm_per_μm": 0, "efficiency_of_an_ideal_solar_cell_0.5_μm_thick_by_direct_absorption_percent": 0.0}, "measured": ["Measured: refractive index 1.639 (krautite, at 589 nm, middle principal value).", "Measured: refractive index 1.62 (krautite, at 589 nm, least principal value)."], "structure": {"cell": {"a": 6.805, "b": 15.711, "c": 7.93, "beta": 96.41}, "sites": [["Mn", "2a", 0.0717, 0, 0.3886], ["Mn", "2a", 0.188, 0.6163, 0.361], ["Mn", "2a", 0.3249, 0.0966, 0.0931], ["Mn", "2a", 0.4182, 0.4831, 0.1551], ["H", "2a", 0.0322, 0.1877, 0.8948], ["H", "2a", 0.0399, 0.8685, 0.1348], ["H", "2a", 0.131, 0.3702, 0.7462], ["H", "2a", 0.1233, 0.8048, 0.8712], ["H", "2a", 0.1313, 0.7912, 0.3892], ["H", "2a", 0.175, 0.7486, 0.5708], ["H", "2a", 0.3548, 0.2934, 0.6172], ["H", "2a", 0.3776, 0.3082, 0.0982], ["H", "2a", 0.3683, 0.9092, 0.5893], ["H", "2a", 0.3659, 0.2244, 0.3487], ["H", "2a", 0.419, 0.3569, 0.928], ["H", "2a", 0.4548, 0.721, 0.7635], ["As", "2a", 0.0877, 0.9456, 0.7991], ["As", "2a", 0.1694, 0.6378, 0.9083], ["As", "2a", 0.3039, 0.1516, 0.6807], ["As", "2a", 0.4311, 0.46, 0.606], ["O", "2a", 0.014, 0.8766, 0.2533], ["O", "2a", 0.0342, 0.0847, 0.1705], ["O", "2a", 0.0499, 0.8546, 0.9154], ["O", "2a", 0.1164, 0.6802, 0.1041], ["O", "2a", 0.1223, 0.5013, 0.2], ["O", "2a", 0.1106, 0.0977, 0.5822], ["O", "2a", 0.1382, 0.914, 0.6057], ["O", "2a", 0.1984, 0.7438, 0.4517], ["O", "2a", 0.2181, 0.7227, 0.7926], ["O", "2a", 0.235, 0.5247, 0.5679], ["O", "2a", 0.26, 0.185, 0.8748], ["O", "2a", 0.2807, 0.9984, 0.9016], ["O", "2a", 0.3724, 0.3755, 0.7193], ["O", "2a", 0.3682, 0.5746, 0.9483], ["O", "2a", 0.319, 0.2391, 0.551], ["O", "2a", 0.3631, 0.0097, 0.3108], ["O", "2a", 0.4284, 0.3604, 0.0524], ["O", "2a", 0.3994, 0.2137, 0.2328], ["O", "2a", 0.4847, 0.5963, 0.3182], ["O", "2a", 0.4832, 0.4169, 0.4109]], "relaxed_in": "r²SCAN+U+rVV10 (U = 1.7 eV on Mn)", "starting_structure": "a calculated one from the Materials Project"}, "ground_state": {"method": "r²SCAN+U+rVV10", "program": "dft", "energy_above_hull_meV_per_atom": 5, "magnetic_order": "ferrimagnetic"}, "notes_on_the_results": {"notes": ["Every transition is moved up by 1.16 eV, which makes the least direct gap 4.11 eV, as in HSE06. The band gap in HSE06 is 3.76 eV, and without phonons nothing is absorbed between the two.", "The transition across r²SCAN+U+rVV10's least direct gap, at Γ, is weak: its Kane energy 2|p|²/m is 0.03 eV, as a mean over polarisations. That is summed over the 4 transitions within about 0.03 eV of the lowest. The first transition at that point whose mean Kane energy is 1 eV or more lies 1.95 eV higher.", "Direct absorption that is under 1 per μm, but can still matter in a thick piece, begins at the least direct gap of 4.11 eV.", "Some polarisation reaches 1 per μm at 4.50 eV, and at 4.87 eV all of them do, a spread of 0.37 eV. The first polarisation lies at 7° from a and the last along b, 90° apart.", "Up to 11 eV, the mean ε₂, smoothed by 0.1 eV, has a peak of 0.72 at 5.7 eV.", "The remaining notes are on the crystal's structure and ground state.", "Its opposed Mn moments are equal, as in an antiferromagnet, and it counts as ferrimagnetic only because no symmetry relates their sites."]}, "run_times": {"this_property": ["HSE06 single point with band energies (80 atoms, 8 k-points, bands at 4 k-points, spin-polarised): 97 s on 32 vCPUs (AMD EPYC).", "r²SCAN+U+rVV10 single point with independent-particle optics (80 atoms, 64 k-points, 491 bands, k·p interpolation between the k-points, spin-polarised): 7.0 min on 16 vCPUs (Intel Xeon).", "r²SCAN+U+rVV10 single point with independent-particle optics (80 atoms, 64 k-points, 1 k-point for the optics, 154 empty bands, spin-polarised): 9.5 min on 16 vCPUs (Intel Xeon).", "Together these used 5.3 vCPU-hours."]}}